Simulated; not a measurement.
{"formula": "Ag2CdSiS4", "space_group": "Pmn2_1", "property": "core-level binding energy in X-ray photoemission", "of": {"line": "Si 2p3/2"}, "method": {"name": "HSE06 without the valence electrons' spin–orbit coupling, with a core electron taken out of one atom in a supercell of 32 atoms, and the valence electrons relaxed (ΔSCF)", "program": "dft", "known_error": "In our tests without moments, this calculation in HSE06 missed 25 measured lines of B to Ti by 0.45 eV on average, mostly on the low side."}, "notes": ["The hole leaves the supercell charged. The DFT code adds 0.40 eV for its periodic images, with the electrons' permittivity of 5.6 to 6.0 that it gives in r²SCAN.", "Counted from the valence band's top, an energy tells as much of that top as of the atom's charge, and a spectrum that is counted from the Fermi level would lie higher.", "The energies are the calculation's own, with no measured line to set their scale. In the supercell, the DFT code's search for a lower state of the electrons was off. Satellites, vibrations and surfaces are left out.", "The remaining notes are on the crystal's structure and ground state.", "r²SCAN puts Cu's and Ag's filled d levels too high, so such a compound's gap is typically 0.6 to 1.1 eV too narrow, and can close."], "values": {"binding_energy_from_the_valence_band_top_eV": 100.34, "counted_from": "the valence band's top"}, "structure": {"cell": {"a": 7.649, "b": 7.043, "c": 6.607}, "sites": [["Ag", "4b", 0.2397, 0.1732, 0], ["Cd", "2a", 0, 0.3631, 0.4813], ["Si", "2a", 0, 0.6766, 0.9833], ["S", "2a", 0, 0.3945, 0.8677], ["S", "2a", 0, 0.6814, 0.3056], ["S", "4b", 0.2263, 0.828, 0.8799]], "relaxed_in": "r²SCAN", "starting_structure": "a calculated one from the Materials Cloud three-dimensional crystals database, as copied in the data set Massive Atomic Diversity"}, "ground_state": {"method": "r²SCAN", "program": "dft", "energy_above_hull_meV_per_atom": 0, "magnetic_order": "none"}, "notes_on_the_results": {"notes": ["The same calculation in plain r²SCAN gives 102.43 eV. Part of that difference is the core's own, and alike in all of the element's crystals."]}, "run_times": {"this_property": ["HSE06 single point (16 atoms, 32 k-points): 35 s on 16 vCPUs (AMD EPYC).", "r²SCAN DFPT permittivity and Born charges with their ground state (16 atoms, 54 k-points, 54-point k-mesh for the density and further k-points of its own for the field's response): 47 s on 16 vCPUs (AMD EPYC).", "pydefect, image-charge correction: 2 s on 4 vCPUs (AMD EPYC).", "HSE06 ΔSCF core-level binding energy from a ground state and a spin-polarised core-hole run (32 atoms, 16 k-points): 11 min on 32 vCPUs (AMD EPYC).", "r²SCAN single point (16 atoms, 32 k-points): 10 s on 4 vCPUs (AMD EPYC).", "r²SCAN ΔSCF core-level binding energy from a ground state and a spin-polarised core-hole run (32 atoms, 16 k-points): 42 s on 16 vCPUs (AMD EPYC).", "Together these used 6.4 vCPU-hours."]}}